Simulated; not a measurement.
{"formula": "Ca8AgAl2", "space_group": "Immm", "property": "Bader charges", "method": {"name": "r²SCAN, with Bader's analysis of the density", "program": "our DFT code", "known_error": "In our tests on over 100 crystals, our DFT code's and VASP's mean charges of an element differed by 0.01 e in the median, and by about 0.3 e at most, in perchlorates, where our DFT code's match a calculation with all the electrons."}, "notes": ["Sites are numbered by element in the order of the structure's list, and are given only where an element's atoms differ by 0.05 e or more.", "A Bader charge is not an oxidation state: in a salt it's usually smaller, and in an alloy it also counts how the atoms share the space.", "Our own script averages the atoms' charges, and gives any maximum of the density on a bond between two like atoms of a non-metal or metalloid to those atoms.", "Electrons between the atoms, as in an electride, count as an atom's unless the density has a maximum there."], "caution": "The crystal's structure or ground state is in some doubt; see the notes after the results.", "structure": {"cell": {"a": 5.249, "b": 9.087, "c": 14.675}, "sites": [["Ca", "4g", 0, 0.326, 0], ["Ca", "4i", 0, 0, 0.1331], ["Ca", "8l", 0, 0.2126, 0.3398], ["Ag", "2b", 0, 0.5, 0.5], ["Al", "4j", 0.5, 0, 0.3015]], "relaxed_in": "r²SCAN", "starting_structure": "a calculated one from the Alexandria database"}, "values": {"mean_charges_e": {"Ca": 1.12, "Ag": -2.72, "Al": -3.13}, "charges_of_unlike_sites_e": {"Ca1": 0.99, "Ca2": 1.09, "Ca3": 1.21}, "mean_basin_volumes_Å3": {"Ca": 19.7, "Ag": 61.5, "Al": 65.3}}, "ground_state": {"method": "r²SCAN", "program": "our DFT code", "energy_above_hull_meV_per_atom": 88, "magnetic_order": "ferromagnetic", "kind_of_order_is_decided_in_this_method": false}, "notes_on_the_results": {"notes": ["The remaining notes are on the crystal's structure and ground state.", "The magnetic order is undecided, since a rougher run with opposed spins, which are slight within the atomic spheres, ended near or below parallel spins and wasn't followed up. DFT often gives a metal weak moments that the real one lacks, so this one's may not be real."]}, "run_times": {"this_property": ["Our DFT code, r²SCAN single point with Bader charges (11 atoms, 288 k-points, spin-polarised): 64 s on 16 vCPUs (Intel Xeon)."]}}